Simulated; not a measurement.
{"formula": "AgAsS2", "space_group": "Cc", "property": "band gap", "method": {"name": "HSE06, without phonons or spin–orbit coupling, but for the values that name the coupling", "program": "dft", "known_error": "In our tests on 80 compounds of Cu or Ag, HSE06 missed the measured gap by 0.35 eV on average, and was usually too narrow."}, "notes": ["HSE06's band edges were sought on its k-mesh, at points where the ground state's bands lie at or near their edges, and where its own levels pointed to a narrower gap. So a place that symmetry doesn't fix is usually taken from those bands, and is only rough.", "Coordinates of k are in the reciprocal axes of the conventional cell."], "caution": "The crystal's structure or ground state is in some doubt; see the notes after the results.", "structure": {"cell": {"a": 7.838, "b": 7.603, "c": 6.337, "beta": 115.27}, "sites": [["Ag", "4a", 0, 0.1223, 0], ["As", "4a", 0.0036, 0.3744, 0.5132], ["S", "4a", 0.3304, 0.3427, 0.0483], ["S", "4a", 0.3437, 0.0998, 0.6035]], "relaxed_in": "r²SCAN", "starting_structure": "a calculated one from the Alexandria database"}, "values": {"band_gap_eV": 2.02, "gap_type": "indirect", "valence_top_at": "zone-boundary point k = (0, 1, 0)", "conduction_bottom_at": "near k = (0.06, 0, 0.1)", "least_direct_gap_eV": 2.12, "least_direct_gap_at": "zone-boundary point k = (0, 1, 0)", "band_gap_with_spin_orbit_eV": 2.0}, "measured": ["Measured on AgAsS2 (phase not stated): band gap 1.95 eV.", "Measured on AgAsS2 (phase not stated): band gap 2.08 eV (295 K, indirect, polarization perpendicular to crystal axis, indirect absorption edge).", "Measured on AgAsS2 (C2/c): band gap 1.95 eV (powder, diffuse reflectance absorption edge).", "Measured on AgAsS2 (phase not stated): smallest direct gap 2.14 eV (293 K, photoconductivity spectral maximum)."], "ground_state": {"method": "r²SCAN", "program": "dft", "energy_above_hull_meV_per_atom": 27, "band_gap_eV": 1.37, "magnetic_order": "none"}, "notes_on_the_results": {"notes": ["The gap with spin–orbit coupling is HSE06's, less the 0.02 eV that the coupling takes from the gap in r²SCAN on this structure.", "The remaining notes are on the crystal's structure and ground state.", "The crystal's relaxation began in space group P1 with 8 atoms in the primitive cell, and ended within 0.03 Å of the higher symmetry of space group Cc.", "The crystal lies 27 meV per atom above another structure of this formula, a measured one (COD 9008166) in space group R-3."]}, "run_times": {"this_property": ["HSE06 single point with band energies (8 atoms, 100 k-points, bands at 8 k-points): 37 s on 16 vCPUs (AMD EPYC).", "r²SCAN+SOC single point with band energies (8 atoms, 72 k-points, with a search for the band edges over many further k-points): 29 s on 16 vCPUs (AMD EPYC).", "Together these used 18 vCPU-minutes.", "Of these, the runs added for a study of the band edges with spin–orbit coupling (methods run: r²SCAN+SOC) used 7.7 vCPU-minutes.", "A calculation may also rest on runs that weren't added for it."]}}